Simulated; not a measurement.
{"formula": "BaMg2(AsO4)2", "space_group": "R-3", "property": "Seebeck coefficient against doping and temperature", "of": {"carriers": "holes"}, "method": {"name": "Boltzmann equation at a constant relaxation time, on HSE06's bands with spin–orbit coupling, as our own script fitted them to its levels and r²SCAN's", "program": "The DFT code and BoltzTraP2 26.3.1", "known_error": "In our only tests with gaps over 1 eV in r²SCAN, on three oxides and TiCoSb, whose gaps reach 2.2 eV, it fell short of all 14 measured coefficients, typically by a third."}, "notes": ["BoltzTraP2 interpolated the bands from 114 k-points that symmetry leaves distinct, and misses further points near the edges by about 1 meV.", "Each mass is that of one parabolic band with as many holes and the same conductivity or Seebeck coefficient.", "The values without an axis are for grains of all orientations side by side.", "While one sign of carrier conducts, the coefficient depends on how the relaxation time changes with energy, and not on its length. The second set of values has scattering in proportion to the density of states, which in doped crystals missed measurements by more, nearly always falling short, and sometimes had the wrong sign.", "Doping only moves the Fermi level in the static crystal's bands, which is crude at 10²¹ per cm³. Phonon drag and polarons are left out, and whether the crystal can be so doped or so heated isn't calculated.", "The remaining notes are on the crystal's structure and ground state.", "The gap in r²SCAN is typically 20 to 30% too narrow, by our tests."], "caution": "Some of these results are doubtful; see the notes after them.", "structure": {"cell": {"a": 5.004, "c": 23.409}, "sites": [["Ba", "3a", 0, 0, 0], ["Mg", "6c", 0, 0, 0.1702], ["As", "6c", 0, 0, 0.4262], ["O", "6c", 0, 0, 0.3553], ["O", "18f", 0.0047, 0.3499, 0.2171]], "relaxed_in": "r²SCAN", "starting_structure": "a calculated one, made by putting other elements into a structure from the Materials Project or the Crystallography Open Database and relaxing it with the learned potential PET-OMat"}, "values": {"net_doping_per_cm3": [1e+18, 1e+19, 1e+20, 1e+21], "seebeck_coefficient_microvolt_per_K": {"300 K": [665, 468, 281, 133], "600 K": [781, 583, 386, 198], "900 K": [825, 627, 429, 233]}, "seebeck_coefficient_with_scattering_by_density_of_states_microvolt_per_K": {"300 K": [549, 353, 171, 51], "600 K": [682, 484, 289, 116], "900 K": [751, 553, 356, 168]}, "seebeck_coefficient_by_axis_microvolt_per_K": {"a": {"300 K": [668, 472, 287, 143], "600 K": [790, 592, 395, 207], "900 K": [831, 633, 435, 239]}, "c": {"300 K": [658, 460, 270, 113], "600 K": [760, 561, 364, 176], "900 K": [808, 610, 412, 218]}}, "conductivity_over_relaxation_time_1e18_per_ohm_m_s": {"300 K": [0.0089, 0.089, 0.86, 7.6], "600 K": [0.0064, 0.064, 0.63, 5.7], "900 K": [0.0047, 0.047, 0.46, 4.3]}, "conductivity_over_relaxation_time_by_axis_1e18_per_ohm_m_s": {"a": {"300 K": [0.0087, 0.087, 0.84, 7.7], "600 K": [0.0067, 0.067, 0.66, 6.1], "900 K": [0.0051, 0.051, 0.5, 4.7]}, "c": {"300 K": [0.0093, 0.092, 0.9, 7.3], "600 K": [0.0058, 0.058, 0.57, 4.9], "900 K": [0.0039, 0.039, 0.38, 3.5]}}, "fermi_level_below_the_valence_band_top_eV": {"300 K": [-0.12, -0.07, 0.0, 0.08], "600 K": [-0.33, -0.21, -0.09, 0.04], "900 K": [-0.57, -0.39, -0.21, -0.02]}, "conductivity_mass_in_electron_masses": {"300 K": [3.2, 3.2, 3.3, 3.7], "600 K": [4.4, 4.4, 4.5, 4.9], "900 K": [6.0, 6.0, 6.1, 6.5]}, "seebeck_mass_in_electron_masses": {"300 K": [3.8, 3.8, 4.1, 5.2], "600 K": [4.6, 4.6, 4.7, 4.7], "900 K": [4.3, 4.3, 4.3, 4.2]}, "highest_power_factor_over_relaxation_time_1e10_W_per_m_K2_s": {"300 K": 13, "600 K": 22, "900 K": 23}, "doping_at_that_power_factor_per_cm3": {"300 K": 1e+21, "600 K": 1e+21, "900 K": 1e+21}, "seebeck_coefficient_at_that_power_factor_microvolt_per_K": {"300 K": 133, "600 K": 198, "900 K": 233}, "gap_of_these_bands_eV": 5.73}, "ground_state": {"method": "r²SCAN", "program": "dft", "energy_above_hull_meV_per_atom": 0, "magnetic_order": "none"}, "notes_on_the_results": {"notes": ["The bands are r²SCAN's, corrected by a fit to HSE06's own levels at 36 k-points. Near the edges the fit misses a point that is left out of it by about 2 meV, on average.", "The bands have a gap of 5.73 eV, against a gap of 4.56 eV in r²SCAN with spin–orbit coupling.", "Within 0.3 eV of their top, the valence bands have maxima at Γ (one valley) and at Γ (one valley, 0.06 eV lower).", "The highest power factor is sought among the dopings of 10¹⁷ to 10²¹ per cm³ that give the coefficient the carriers' own sign, and leave the Fermi level within 0.5 eV of the gap. At 300, 600 and 900 K it is still rising at one of those limits."]}, "run_times": {"this_property": ["r²SCAN+SOC single point with band energies, 5 runs (13 atoms, 64 k-points): from 8 s (bands at 5 k-points) to 17 s (bands at 52 k-points) on 16 vCPUs (AMD EPYC), summing to 66 s.", "Gaussian-process model of a hybrid's correction to the bands, 3 runs: 1 s each on 4 vCPUs (Intel Xeon), summing to 3 s.", "HSE06+SOC single point with band energies, 2 runs (13 atoms, 25 k-points, light settings): 80 s (bands at 13 k-points) and 90 s (bands at 18 k-points) on 16 vCPUs (AMD EPYC).", "BoltzTraP2, band interpolation and Boltzmann transport (13 atoms, 9 bands, 114 irreducible k-points): 5 s on 4 vCPUs (Intel Xeon).", "BoltzTraP2, band interpolation and search for valleys (13 atoms, 9 bands, 114 irreducible k-points): 2 s on 4 vCPUs (Intel Xeon).", "Together these used 64 vCPU-minutes."]}}